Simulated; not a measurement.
{"fragment": "Si2H6", "formula": "Si2H6", "covered_by": "(Cp)*, 3 in the cell, or 1.9 a nm²", "abbreviations": {"Cp": "cyclopentadienyl, C5H5"}, "face": "CoSi(100)", "about": "Part of a network of reactions for the thermal atomic layer deposition of CoSi on itself. The slab was cut from the crystal at rev-vdW-DF2's lattice (a = 4.419 Å), and is 7.5 Å thick, with its lowest 50% of atoms held and Co and Si outermost. In rev-vdW-DF2 it had the lowest surface energy, by only 1 to 3%, of 29 endings of 6 low-index faces that aren't polar, each in its smallest cell, at chemical potentials midway between those of the film's equilibria with its two neighbouring solids. In rev-vdW-DF2's tests of this slab with Cl, CO and an adatom, a finer k-mesh than the energies' moved an energy of adsorption by up to 0.008 eV (0.5%), a wider cell (where the site was the same) by 0.005 eV (0.3%), and more held layers by 0.01 eV (0.7%), where the percentages are of those energies' mean size. The clean slab has no moment in rev-vdW-DF2, but r²SCAN+rVV10 has a magnetic state that is 20 meV an atom lower, which isn't used.", "method": "Plane-wave PAW DFT in our DFT code. rev-vdW-DF2 made the structures and vibrations, from starts that learned potentials proposed, and r²SCAN+rVV10, optB88-vdW and RPBE are single points on those structures. optB88-vdW is close kin to rev-vdW-DF2, so their agreement shows little. RPBE has no dispersion, so it binds large fragments too weakly, to the slab and to each other. A star marks what is adsorbed. Energies are electronic, with no zero-point energy unless they say so. PET-MAD ran with D3 dispersion. The slab is Co64Si64, with its lowest 64 atoms held, in a cell of 1.56 nm² by 27.5 Å, with a dipole correction. Its k-mesh is 2×2 shifted for structures and 2×2 shifted for energies, which are extrapolated from a Gaussian smearing of 0.2 eV. Each energy had a search for lower electronic states. rev-vdW-DF2's also tested for a magnet, and the other methods have spin only where it found one. In a bond or a structure the slab's atoms are marked (s) and the layer's (l), and z is from the slab's highest atom under the layer alone. Atoms count as bonded within 1.22 times the sum of their covalent radii plus 0.1 Å, and hollows of different stacking aren't told apart. Wavenumbers are with the slab held still, so by the reduced mass the stretch of a bond to one of its atoms is too low, by up to about half where that atom is much the lighter. The layer is held still too, so the stretch of a heavy atom's bond to one of its light atoms can be several times too low. The layer's copies are spectators, and whatever the equation names is added to them. Every structure has that same count, which stay whole on the slab but are arranged anew, and its energy is taken against the layer alone, as its own search arranged it, which needn't be the lowest way. What is added can squeeze the spectators into the rest of a small cell, which can cost more than on a wide face at this coverage. Only a metal atom that is added, bare or in a complex, may bond to spectators, and not if one of its ligands is their like. Any other bond to one counts as another species, and so as another step. Whether such a layer would form, or last at a process's temperature, isn't tested here.", "the_layer_alone_in_rev-vdW-DF2": {"copies_by_their_bonds": {"C to 1 Co (×2); C to 1 Si": 3}}, "known_errors": ["Against 9 binding energies of H, O and small molecules on Ru, Rh and Ir, derived from measurements, the mean absolute error was 0.33 eV (29% of the mean size) in rev-vdW-DF2, 0.49 (43%) in r²SCAN+rVV10, 0.33 (29%) in optB88-vdW and 0.29 (25%) in RPBE. In rev-vdW-DF2, all of them were too strong. RPBE's error is mostly that of NH₃ and two alkanes, which it binds too weakly or not at all. In rev-vdW-DF2, 7 differences between them of over 0.2 eV (0.61 on average) were 25% off, and 100% had the right sign. So rev-vdW-DF2 missed our pass mark (0.2 eV and 25%, with differences under 50% off and 85% right in sign). Trends between faces are barely tested. No measured case had a halogen, a precursor or a large ligand, or was on Mo or a compound.", "That check is of clean faces. Among spectators only two values were checked, water's binding among O on Ru and CO's barrier to burning among O on Rh (with 0.44 of a layer, against the measured 0.5), and the mean absolute error was 0.18 eV (20% of the mean size) in rev-vdW-DF2, 0.33 (37%) in r²SCAN+rVV10, 0.18 (21%) in optB88-vdW and 0.27 (30%) in RPBE. These are too few for a pass.", "A lower arrangement may exist. A fragment that is no step's reactant has seldom had such a start.", "Of 161 random states and tops on covered faces, a search twice as long from another seed found one lower by over 0.1 eV for 29 (18%), by 1.12 eV at most, and only a higher one for 25. It found one for 1 of the 2 that had none.", "In 14 random cases with no spin in the narrower cells, VASP's r²SCAN+rVV10 gave the saddles' heights over their two ends within 0.008 eV of this program's on average (1.0% of their mean size), and 0.04 eV at worst."], "search": "The learned potential PET-MAD relaxed 56 starts, and then 32 changes to the lowest. The starts brought the free molecule down onto the layer or into a hole in it, or took its poses from the clean face, so a lower form may lie behind a barrier. Some were set aside, as it broke up (11 starts). Another learned potential relaxed the lowest again. DFT relaxed 5 of the proposed structures.", "reaction": "Si2H6(g) → Si2H6*", "its_energy_eV": {"covered": {"rev-vdW-DF2": -2.32, "r²SCAN+rVV10": -2.7, "optB88-vdW": -2.15, "RPBE": -1.2, "range": "1.50 eV, 72% of their mean size (0.55 eV without RPBE)", "signs": "agree"}}, "entrance": "PET-MAD pressed the molecule through the layer onto the slab and lifted it off in several ways, and DFT relaxed only the highest point of the lowest one or two, with the height of its centre held and springs that keep its bonds from stretching far, which can raise it. A point whose layer then moved by over 0.8 Å is passed over, so the easiest way in may be lower. It lay 4.4 Å from the slab, and at -0.18 eV against the free molecule in rev-vdW-DF2. So no clear barrier over the gas was seen, but the potential may hide one further in.", "in_rev-vdW-DF2": {"bonded": "Si to 1 Co and 1 Si (×2); H to 1 Co (×2)", "bonds_to_the_slab_Å": {"Si1–Co(s)": [2.29], "Si1–Si(s)": [2.51], "H2–Co(s)": [1.53], "Si5–Co(s)": [2.27], "Si5–Si(s)": [2.59], "H6–Co(s)": [1.54]}, "own_bonds_Å": {"Si1–H2": 1.78, "Si1–H3": 1.5, "Si1–H4": 1.5, "Si1–Si5": 2.53, "Si5–H6": 1.8, "Si5–H7": 1.5, "Si5–H8": 1.5}, "bader_charge_e": -0.13, "bader_charges_e": {"Si1": 1.55, "H2": -0.36, "H3": -0.63, "H4": -0.64, "Si5": 1.56, "H6": -0.33, "H7": -0.65, "H8": -0.63}, "work_function_eV": {"the_layer_alone": 4.33, "with_it": 4.41}, "wavenumbers_cm-1": "68 117 176 239 254 288 321 389 416 435 610 655 666 726 835 885 898 941 1750 1777 2067 2091 2098 2118", "to_the_nearest_spectators_Å": ["H3–H(l) 2.02", "H4–H(l) 2.36", "H2–H(l) 3.09"], "structure_Å": "Si1 0.00 0.00 2.00; H2 -0.86 1.42 1.37; H3 1.06 0.82 2.68; H4 -1.01 -0.37 3.04; Si5 1.59 -1.97 2.02; H6 2.92 -2.94 1.29; H7 0.86 -3.11 2.68; H8 2.49 -1.36 3.06; Si(s) 0.31 -1.31 -0.12; Co(s) -0.67 0.82 -0.03; Co(s) 2.44 -2.35 -0.05; H(l) 1.32 2.72 2.06; H(l) -3.24 0.36 2.76; H(l) -2.55 3.83 2.32"}, "notes": ["So that value says nothing of the layer's effect, and isn't given."], "doubts": ["Some of these results are doubtful; see the notes after them."], "notes_on_the_results": {"doubts": ["On PET-MAD 11 of 56 starts of Si2H6* broke up, so it may split where it reaches the slab, as most of those starts put it in a ready hole in the layer. Its state is only the lowest that stayed whole."]}, "run_times": ["a search for a fragment's layers with the learned potential PET-MAD (228 atoms): 5,561 s on 16 vCPUs (AMD EPYC).", "anneals by molecular dynamics, and relaxations with a learned potential, and not DFT (158 atoms): 165 s on one shared H100.", "relaxations with a learned potential, and not DFT, 2 runs (158 to 166 atoms): 2 to 3 s each on one shared H100.", "rev-vdW-DF2 relaxation of a slab in our DFT code, 9 runs (158 to 166 atoms): 248 to 1,181 s each on 16 vCPUs (AMD EPYC, Intel Xeon).", "rev-vdW-DF2 single point on a slab in our DFT code, with a search for lower electronic states, 6 runs (158 to 166 atoms): 54 to 5,334 s each on 16 vCPUs (AMD EPYC, Intel Xeon).", "a search for a fragment's poses with the learned potential PET-MAD (136 atoms): 817 s on 16 vCPUs (AMD EPYC).", "a search for a fragment's poses among spectators with the learned potential PET-MAD (166 atoms): 1,375 s on 16 vCPUs (AMD EPYC).", "r²SCAN+rVV10 single point on a slab in our DFT code, with a search for lower electronic states, 3 runs (158 to 166 atoms): 270 to 418 s each on 16 vCPUs (AMD EPYC, Intel Xeon).", "optB88-vdW single point on a slab in our DFT code, with a search for lower electronic states, 3 runs (158 to 166 atoms): 95 to 243 s each on 16 vCPUs (Intel Xeon).", "RPBE single point on a slab in our DFT code, with a search for lower electronic states, 3 runs (158 to 166 atoms): 104 to 129 s each on 16 vCPUs (Intel Xeon).", "rev-vdW-DF2 force constants of an adsorbate by finite differences in our DFT code, 2 runs (166 atoms): 513 to 551 s each on 16 vCPUs (AMD EPYC).", "rev-vdW-DF2 relaxation with a molecule's height held in our DFT code, with the learned potential PET-MAD choosing the steps, 2 runs (166 atoms): 153 to 773 s each on 16 vCPUs (AMD EPYC, Intel Xeon)."]}